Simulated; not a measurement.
{"formula": "LaMn2SiN", "space_group": "Cmcm", "property": "relaxed structure and formation energy", "method": {"name": "r²SCAN", "program": "dft", "known_error": "On compounds other than oxides and halides in our tests, it missed measured formation enthalpies by 0.06 eV per atom and volumes by 1.6% on average. Its competing phases and elements may have used any of our builds. Put on one zero, their energies agreed within 0.13 meV per atom in nine of ten, but about one magnetic run in fifty ended in another state."}, "notes": ["A learned potential took the relaxation's first steps, and DFT finished it. No distortion of lower symmetry was looked for, except any that an order of spins or orbitals brings, so the crystal may be unstable against one.", "The hull is built from a list of measured and predicted phases of these elements, in the same method. Most of those were relaxed by a learned potential and then loosely by DFT, which in a few left the potential's cell as it was.", "In our tests the cohesive energies of 22 transition metals missed by 0.4 eV per atom on average, and a compound carries its elements' errors in proportion.", "Our list of phases has no other structure of this formula, so none was compared.", "r²SCAN can choose the wrong magnetic order, or give one to a crystal that really has none."], "caution": "Some of these results are doubtful; see the notes after them.", "structure": {"cell": {"a": 3.879, "b": 11.38, "c": 7.267}, "sites": [["La", "4c", 0, 0.4565, 0.25], ["Mn", "8f", 0, 0.1646, 0.0574], ["Si", "4c", 0, 0.731, 0.25], ["N", "4a", 0, 0, 0]], "relaxed_in": "r²SCAN", "before_relaxation": {"source": "a calculated one, made by putting other elements into a structure from the Materials Project or the Crystallography Open Database and relaxing it with the learned potential PET-OMat", "space_group": "Cmcm", "cell": {"a": 3.813, "b": 10.868, "c": 7.107}, "sites": [["La", "4c", 0, 0.4534, 0.25], ["Mn", "8f", 0, 0.1655, 0.0586], ["Si", "4c", 0, 0.7298, 0.25], ["N", "4a", 0, 0, 0]]}}, "values": {"formation_energy_eV_per_atom": -0.881, "energy_above_hull_meV_per_atom": 0, "cohesive_energy_eV_per_atom": 4.85, "band_gap_eV": 0.07, "gap_is_direct": false, "least_direct_gap_eV": 0.21, "density_g_per_cm3": 6.02, "volume_Å3_per_atom": 16.04, "magnetic_order": "antiferromagnetic", "kind_of_order_is_decided_in_this_method": true, "net_moment_μB_per_formula_unit": 0.0, "dimensions_of_bonding": 3, "is_polar": false, "nearest_neighbours_Å": {"Mn–N": 1.92, "Mn–Si": 2.51, "La–N": 2.7}, "neighbours": {"La": "4 N at 2.70 Å, 3 Si (1 at 3.12 and 2 at 3.22 Å), 10 Mn (4 at 3.26, 4 at 3.37 and 2 at 3.61 Å) and 4 La (2 at 3.77 and 2 at 3.88 Å)", "Mn": "1 N at 1.92 Å, 3 Si (2 at 2.51 and 1 at 2.53 Å), 3 Mn (1 at 2.80 and 2 at 2.87 Å) and 4 La (2 at 3.26 and 2 at 3.37 Å)", "Si": "6 Mn (4 at 2.51 and 2 at 2.53 Å) and 3 La (1 at 3.12 and 2 at 3.22 Å)", "N": "2 Mn at 1.92 Å (180° apart) and 4 La at 2.70 Å [NMn₂La₄ octahedron]"}, "shortest_distances_of_other_pairs_Å": {"Si–Si": 3.88}, "lowest_mixture_of_other_formulas": [{"formula": "Mn3Si", "space_group": "I4/mmm", "share_of_atoms": 0.448, "formation_energy_eV_per_atom": -0.283, "structure_is_from": "our own calculations"}, {"formula": "LaN", "space_group": "I4mm", "share_of_atoms": 0.256, "formation_energy_eV_per_atom": -1.531, "structure_is_from": "our own calculations"}, {"formula": "LaMn2Si2", "space_group": "I4/mmm", "share_of_atoms": 0.16, "formation_energy_eV_per_atom": -0.631, "structure_is_from": "the Materials Project"}, {"formula": "La5Si3N9", "space_group": "Cmce", "share_of_atoms": 0.136, "formation_energy_eV_per_atom": -1.586, "structure_is_from": "the Materials Project"}], "energy_above_that_mixture_meV_per_atom": -45}, "notes_on_the_results": {"notes": ["Through its 4 N, La shares edges with 4 La, and corners with 4 La (La–N–La 180°). That count leaves out Mn and Si.", "The formation energy is relative to double hcp La, antiferromagnetic δ-Mn (lower in r²SCAN than its usual form), diamond Si and N₂ molecules.", "The LaN in the mixture lies 12 meV per atom below a measured form, which is in space group Fm-3m (COD 1537959).", "The relaxed crystal is itself among the listed phases, one from our own calculations.", "The band gap is indirect, from Γ to a point near k = (0.29, 0, 0). The least direct gap lies at Γ. Here k is in the reciprocal axes of the conventional cell.", "Calculated moments can open a gap as narrow as this crystal's in one that is really a metal, as r²SCAN's do in TaSe₂, though a real gap may also be wider."]}, "run_times": {"relaxation_and_ground_state": ["r²SCAN single point, 28 runs: from 7 s (10 atoms, 240 k-points, light settings) to 91 s (20 atoms, 120 k-points, spin-polarised, light settings) on 4 vCPUs, summing to 16 min.", "r²SCAN relaxation, 5 runs (10 atoms, spin-polarised): from 45 s (240 k-points, 5 steps) to 95 s (540 k-points, 5 steps) on 4 vCPUs (Intel Xeon), summing to 5.7 min.", "r²SCAN single point with band energies, 3 runs (10 atoms, 540 k-points, spin-polarised): from 46 s (bands at 7 k-points) to 2.9 min (bands at 245 k-points) on 4 vCPUs, summing to 5.0 min.", "Together these used 1.8 vCPU-hours."]}}